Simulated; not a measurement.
{"formula": "InVMo2O8", "space_group": "P-3m1", "property": "band gap", "method": {"name": "HSE06, without phonons or spin–orbit coupling", "program": "dft", "known_error": "In our tests on seven magnetic oxides of Ti or V, HSE06's gap was 0.9 to 2.2 eV wider than the measured one."}, "notes": ["Whether the gap is direct is judged in the zone of the magnetic cell, which is twice as large as the crystal's primitive cell and folds its bands.", "Excitations within a partly filled d shell can absorb light far below this gap.", "HSE06 with spin–orbit coupling isn't set up here for magnets.", "Spin–orbit coupling, which is left out, may change this gap.", "The remaining notes are on the crystal's structure and ground state.", "r²SCAN+U can choose the wrong magnetic order, or give one to a crystal that really has none."], "caution": "The crystal's structure or ground state is in some doubt; see the notes after the results.", "structure": {"cell": {"a": 5.702, "c": 7.234}, "sites": [["In", "1a", 0, 0, 0], ["V", "1b", 0, 0, 0.5], ["Mo", "2d", "1/3", "2/3", 0.2598], ["O", "2d", "1/3", "2/3", 0.0218], ["O", "6i", 0.162, 0.838, 0.3374]], "relaxed_in": "r²SCAN+U (U = 1 eV on V and 2.7 eV on Mo)", "starting_structure": "a calculated one from the Open Quantum Materials Database"}, "values": {"band_gap_eV": 2.75, "gap_type": "direct", "least_direct_gap_eV": 2.75, "band_gap_with_spin_orbit_eV": null, "sizes_of_the_largest_moments_within_atomic_spheres_μB": {"V": 1.5}}, "ground_state": {"method": "r²SCAN+U", "program": "dft", "energy_above_hull_meV_per_atom": 193, "band_gap_eV": 1.36, "magnetic_order": "antiferromagnetic"}, "notes_on_the_results": {"notes": ["The remaining notes are on the crystal's structure and ground state.", "In its magnetic order, a distortion shifts atoms by up to 0.02 Å, which is averaged out in the structure that is given."]}, "run_times": {"this_property": ["HSE06 single point with band energies (24 atoms, 30 k-points, bands at 5 k-points, spin-polarised): 67 s on 16 vCPUs (AMD EPYC)."]}}